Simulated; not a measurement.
{"formula": "MnRh3Zn4", "space_group": "P4/mmm", "property": "magnetic ground state among collinear orders", "method": {"name": "r²SCAN", "program": "dft", "known_error": "On metals of V to Ni other than oxides and halides in our tests, it told rightly whether a magnet has a net moment or is an antiferromagnet in 82 of 96, made strong magnets' net moments 14% too large on average, and gave moments to 13 of 22 that have no magnetic order. Its competing phases and elements may have used any of our builds. Put on one zero, their energies agreed within 0.13 meV per atom in nine of ten, but about one magnetic run in fifty ended in another state."}, "notes": ["The moments are spins alone, and a site's is that within a sphere whose radius is about 0.4 of its atom's shortest bond.", "A label such as Rh1 counts that element's sites, in the structure's order.", "The polarisation is averaged over about 0.1 eV.", "Moments that are too large can reverse the polarisation's sign, as they do in iron.", "In our tests r²SCAN made most magnetic metals' net moments too large, a few by over half. A weak moment can be several times too large, and even a large one may not be real."], "caution": "Some of these results are doubtful; see the notes after them.", "values": {"magnetic_order": "ferromagnetic", "kind_of_order_is_decided_in_this_method": false, "net_moment_μB_per_formula_unit": 4.02, "magnetisation_T": 0.43, "site_moments_μB": {"Mn": 3.86, "Rh1": -0.05, "Rh2": 0.1}, "spin_polarisation_at_fermi_level_percent": 1, "list_of_orders": [{"order": "spins opposed in none of the Mn–Mn pairs at 3.06 Å and all at 11.56 Å", "energy_meV_per_magnetic_atom": -6.7}, {"order": "parallel spins", "energy_meV_per_magnetic_atom": 0}, {"order": "spins opposed in none of the Mn–Mn pairs at 3.06 Å and half at 11.56 Å", "energy_meV_per_magnetic_atom": 3.0}, {"order": "spins opposed in half of the Mn–Mn pairs at 3.06 Å and none at 11.56 Å", "energy_meV_per_magnetic_atom": 37}, {"order": "spins opposed in all of the Mn–Mn pairs at 3.06 Å and none at 11.56 Å", "energy_meV_per_magnetic_atom": 42}]}, "structure": {"cell": {"a": 3.062, "c": 11.56}, "sites": [["Mn", "1a", 0, 0, 0], ["Rh", "1b", 0, 0, 0.5], ["Rh", "2g", 0, 0, 0.2443], ["Zn", "2h", 0.5, 0.5, 0.1308], ["Zn", "2h", 0.5, 0.5, 0.3756]], "relaxed_in": "r²SCAN", "starting_structure": "a calculated one from the Alexandria database"}, "ground_state": {"method": "r²SCAN", "program": "dft", "energy_above_hull_meV_per_atom": 52}, "notes_on_the_results": {"notes": ["By their coarse meshes of k-points, the list's energies can be several meV off.", "The magnetic order is undecided, since the lowest states are too close to rank with confidence. One of them has opposed spins and no net moment, and the values are for another.", "This is the lowest state found from nine collinear starts. The list's distances and energies, per Mn, are from rougher runs with fewer k-points, on the structure relaxed from parallel spins. With the full k-points, and relaxed only where that promised a gain, the best other state lies 3.0 meV per Mn higher. The list leaves out further states, from +59 up."]}}